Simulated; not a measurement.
{"formula": "AgInTeSe", "space_group": "I2_12_12_1", "property": "spin–orbit splittings at the band edges", "method": {"name": "r²SCAN with spin–orbit coupling", "program": "dft", "known_error": "In our tests on 11 semiconductors with no atom heavier than tellurium, r²SCAN's split-off energies were typically 5% under the measured ones (in Carrier and Wei, arXiv:cond-mat/0403409), while its gaps are usually too narrow, and its spin splittings have had only one test against measurement (Sakano et al., arXiv:1205.3005)."}, "notes": ["The bands, and so the gap, were made self-consistent with spin–orbit coupling, with no atom moved.", "Coordinates of k are in the reciprocal axes of the conventional cell.", "The remaining notes are on the crystal's structure and ground state.", "The ground state's two gaps alone don't show whether spin–orbit coupling has inverted the bands.", "r²SCAN+rVV10 puts Cu's and Ag's filled d levels too high, so such a compound's gap is typically 0.6 to 1.1 eV too narrow, and can close.", "With spin–orbit coupling a gap in r²SCAN+rVV10 is usually too narrow, unless the bands are inverted, so it needn't be nearer the real one than the gap without."], "caution": "Some of these results are doubtful; see the notes after them.", "values": {"r²SCAN_gap_without_the_coupling_eV": 0.49, "r²SCAN_gap_with_the_coupling_eV": 0.37, "valence_top_at": "near k = (0, 0.03, 0)", "conduction_bottom_at": "Γ", "valence_split_off_energy_eV": 0.45, "valence_spin_splitting_meV": 13, "valence_spin_splitting_coefficient_α_eV_Å": 0.24, "conduction_spin_splitting_meV": 0, "conduction_spin_splitting_coefficient_α_eV_Å": 0.11}, "structure": {"cell": {"a": 6.239, "b": 6.37, "c": 12.242}, "sites": [["Ag", "4c", 0, 0.25, 0.1101], ["In", "4c", 0, 0.25, 0.6203], ["Te", "4a", 0.7618, 0, 0.25], ["Se", "4b", 0.25, 0.9871, 0]], "relaxed_in": "r²SCAN+rVV10", "starting_structure": "a calculated one from the Materials Project"}, "ground_state": {"method": "r²SCAN+rVV10", "program": "dft", "energy_above_hull_meV_per_atom": 11, "magnetic_order": "none"}, "notes_on_the_results": {"notes": ["In so narrow a gap the coupling may have inverted the bands, which this calculation doesn't check.", "r²SCAN's gap with the coupling, 0.37 eV, is well under HSE06's with spin–orbit coupling, 0.77, which can make the spin splittings many times too large.", "Without the coupling, the valence edge at Γ has three levels within 131 meV. With it, the second pair of levels there lies 51 meV lower than the first, and the third 485 meV lower. That fits one threefold level which the crystal field has split, with a split-off energy of 449 meV, though the levels' orbitals weren't examined.", "Without the coupling, the conduction edge isn't a threefold level that lies clear of the other bands, so it gets no split-off energy.", "Spins at the valence edge: the band's two branches lie 13 meV apart. The edge lies 0.027 Å⁻¹ from Γ, where time reversal makes them meet, and 1.0 meV higher than the band there. Near Γ they part by 2αk, with a linear coefficient α of 0.24 eV Å along [0 1 0], 0.08 along [0 0 1], and next to nothing at right angles to both. The spins keep mostly to one axis, along [0 1 0]. Their component along it makes up 99% of their squared length, with each direction of k weighted by its splitting squared. By the same measure, Rashba's pattern makes up 0%. But the spin–orbit field that splits the branches keeps less to one axis than the spins do, since they follow it more fully along some axes than along others. The field's share, which is the largest α² over the sum of α² along α's three principal axes, is 91%, and counts as the overall share.", "Spins at the conduction edge: the band's two branches lie within 1 meV of each other. Near Γ they part by 2αk, with a linear coefficient α of 0.11 eV Å along [0 0 1], 0.06 along [1 0 0], and next to nothing at right angles to both. The spins turn the opposite way to k as k goes round the point, in Dresselhaus's pattern. Their component along any one axis makes up at most 73% of their squared length, with each direction of k weighted by its splitting squared. By the same measure, Rashba's pattern makes up 0%."]}, "run_times": {"this_property": ["r²SCAN single point, 2 runs (8 atoms): 9 s (36 k-points) and 19 s (147 k-points) on 4 vCPUs (AMD EPYC).", "r²SCAN single point with band energies, 2 runs (8 atoms, 96 k-points): 11 s (bands at 4 k-points) and 33 s (bands at 95 k-points) on 4 vCPUs (AMD EPYC).", "r²SCAN+SOC single point with band energies (8 atoms, 72 k-points, with a search for the band edges over many further k-points): 37 s on 16 vCPUs (AMD EPYC).", "Together these used 15 vCPU-minutes."]}}